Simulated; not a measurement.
{"formula": "YInSn2Cl8", "space_group": "P-1", "property": "orbital make-up of the electronic states", "method": {"name": "r²SCAN+rVV10, with Löwdin's projections of the states", "program": "our DFT code", "known_error": "In our tests on 61 crystals, our DFT code and VASP agreed within 0.05 eV on a centre and 1 point on a share nine times in ten, but another choice of orbitals often changes a share by 10 to 60% of itself, and typically moves a centre by 0.1 eV, or by 0.3 for an early metal's d and 0.7 for a metal's p."}, "notes": ["Our DFT code projects the states on free atoms' orbitals, made orthogonal by Löwdin's method, and our own script averages over energy, so counts and shares are approximate.", "A shell's centre is the mean energy of the middle 80% of its filled states, over all its element's atoms, and its marks are the means around their 10% and 90% points. Its count includes its share of the bonds, so a formally empty shell has one too.", "Energies are from the valence-band top, and states are counted down to −17 eV. A shell may have gaps between its marks, so its centre is a mean and needn't be a level. Weight in a distant band can pull a mark far out, and the centre too.", "The shares of the highest filled and the lowest empty state are means over any states that are degenerate with them. Those within 0.3 eV can differ, since a flatter band nearby can outweigh that state.", "The rest of the states lies in shells that aren't named, such as most elements' outer s, or in no orbital, as between the atoms. Most metals' empty p shells aren't projected on, so their neighbours' counts and shares take in part of that weight.", "The d shell of Y is wide enough to take in part of the neighbours' states, so its weight in the filled states can be too high.", "These states are calculated without spin–orbit coupling, which would split In 5p and Sn 5p.", "The remaining notes are on the crystal's structure and ground state.", "The gap of a halide in r²SCAN+rVV10 is typically 25 to 35% too narrow, by our tests."], "caution": "The crystal's structure or ground state is in some doubt; see the notes after the results.", "values": {"filled_shells": {"Y 4d": {"electrons_per_atom": 1.6, "centre_eV": null, "lower_mark_eV": null, "upper_mark_eV": -1.7}, "In 5s": {"electrons_per_atom": 1.9, "centre_eV": -1.85, "lower_mark_eV": -4.5, "upper_mark_eV": -0.1}, "In 5p": {"electrons_per_atom": 0.7, "centre_eV": null, "lower_mark_eV": null, "upper_mark_eV": -2.0}, "Sn 5s": {"electrons_per_atom": 1.9, "centre_eV": -4.69, "lower_mark_eV": -8.0, "upper_mark_eV": -0.7}, "Sn 5p": {"electrons_per_atom": 1.4, "centre_eV": null, "lower_mark_eV": null, "upper_mark_eV": -1.3}, "Cl 3p": {"electrons_per_atom": 5.4, "centre_eV": -2.73, "lower_mark_eV": -4.3, "upper_mark_eV": -1.5}}, "shares_within_0.3_eV_of_the_valence_band_top_percent": {"In 5s": 45, "Cl 3p": 40, "Sn 5s": 6, "Sn 5p": 5, "Y 4d": 2, "the rest": 2}, "shares_within_0.3_eV_of_the_conduction_band_bottom_percent": {"Sn 5p": 47, "Y 4d": 18, "In 5p": 16, "Cl 3p": 7, "Sn 5s": 1, "the rest": 10}, "shares_of_the_highest_filled_state_percent": {"In 5s": 44, "Cl 3p": 42, "Sn 5s": 8, "Sn 5p": 4, "the rest": 2}, "shares_of_the_lowest_empty_state_percent": {"Sn 5p": 48, "In 5p": 19, "Y 4d": 14, "Cl 3p": 7, "Sn 5s": 1, "the rest": 11}}, "structure": {"cell": {"a": 5.983, "b": 6.556, "c": 9.122, "alpha": 84.01, "beta": 87.47, "gamma": 90.86}, "sites": [["Y", "1a", 0, 0, 0], ["In", "1b", 0, 0, 0.5], ["Sn", "2i", 0.534, 0.5147, 0.7434], ["Cl", "2i", 0.2232, 0.839, 0.7886], ["Cl", "2i", 0.256, 0.3392, 0.9621], ["Cl", "2i", 0.263, 0.864, 0.215], ["Cl", "2i", 0.2503, 0.3905, 0.5729]], "relaxed_in": "r²SCAN+rVV10", "starting_structure": "a calculated one from the Alexandria database"}, "ground_state": {"method": "r²SCAN+rVV10", "program": "our DFT code", "energy_above_hull_meV_per_atom": 62, "magnetic_order": "none"}, "notes_on_the_results": {"notes": ["Part of Y 4d lies far down, among the s bands, which pull its lower mark down to −15.0 eV, and can pull its centre too, which comes out at −4.77 eV, so neither is given as a value.", "Part of In 5p lies far down, among the s bands, which pull its lower mark down to −15.0 eV, and can pull its centre too, which comes out at −5.42 eV, so neither is given as a value.", "Part of Sn 5p lies far down, among the s bands, which pull its lower mark down to −15.0 eV, and can pull its centre too, which comes out at −4.92 eV, so neither is given as a value.", "The remaining notes are on the crystal's structure and ground state.", "The crystal's relaxation moved far from the starting structure."]}, "run_times": {"this_property": ["Our DFT code, r²SCAN+rVV10 single point with density of states (12 atoms, 60 k-points, 540-point k-mesh for the density of states): 60 s on 16 vCPUs (Intel Xeon)."]}}